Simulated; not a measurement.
{"formula": "La3Pt8Bi", "space_group": "R3m", "property": "plasma frequency and Fermi velocity", "method": {"name": "r²SCAN", "program": "The DFT code and BoltzTraP2 26.3.1", "known_error": "In our tests on 28 metals, its plasma frequencies missed the measured ones by 13% in the median and were mostly too high, most of all in the magnets Fe and FeSn, at 1.7 and 2.6 times the measured."}, "notes": ["BoltzTraP2 interpolated the bands from 266 irreducible k-points. The sums over the Fermi surface are at 300 K, without spin–orbit coupling. The plasma frequency is Drude's, unscreened. All electrons are taken to have one mean free path λ, which isn't calculated. Correlations that make electrons heavier are left out."], "structure": {"cell": {"a": 5.558, "c": 26.889}, "sites": [["La", "3a", 0, 0, 0], ["La", "3a", 0, 0, 0.1299], ["La", "3a", 0, 0, 0.5169], ["Pt", "3a", 0, 0, 0.318], ["Pt", "3a", 0, 0, 0.8189], ["Pt", "9b", 0.1638, 0.8362, 0.4046], ["Pt", "9b", 0.1688, 0.8312, 0.9001], ["Bi", "3a", 0, 0, 0.6466]], "relaxed_in": "r²SCAN", "starting_structure": "a calculated one from the Alexandria database"}, "values": {"plasma_frequency_eV": 1.98, "rms_fermi_velocity_1e5_m_per_s": 2.55, "resistivity_times_mean_free_path_1e-16_ohm_m2": 35.2, "lowest_plasma_frequency_eV": 1.89, "highest_plasma_frequency_eV": 2.02, "resistivity_times_mean_free_path_along_best_axis_1e-16_ohm_m2": 34.4, "resistivity_times_mean_free_path_along_worst_axis_1e-16_ohm_m2": 37.0}, "ground_state": {"method": "r²SCAN", "program": "dft", "energy_above_hull_meV_per_atom": 49, "magnetic_order": "none"}, "notes_on_the_results": {"notes": ["The plasma frequency is 2.02 eV in the ab plane and 1.89 along c, with a root mean square of 1.98. On their own k-mesh, these sums have 0.46 states per eV and atom at the Fermi level.", "The resistivity times λ is 34.4 × 10⁻¹⁶ Ω m² in the ab plane and 37.0 along c, with a harmonic mean of 35.2."]}, "run_times": {"this_property": ["r²SCAN single point with band energies (12 atoms, 196 k-points, bands at 42 k-points): 67 s on 4 vCPUs (Intel Xeon).", "r²SCAN single point with band energies, 4 runs (12 atoms, 196 k-points): from 14 s (bands at 98 k-points) to 57 s (bands at 320 k-points) on 16 vCPUs, summing to 2.4 min.", "BoltzTraP2, band interpolation and Boltzmann transport, 3 runs (12 atoms, 8 bands): from 2 s (42 irreducible k-points) to 3 s (266 irreducible k-points) on 4 vCPUs (Intel Xeon), summing to 7 s.", "Together these used 44 vCPU-minutes."]}}